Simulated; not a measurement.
{"formula": "Y2ZrSi2", "space_group": "P4/mbm", "property": "magnetic ground state among collinear orders", "method": {"name": "r²SCAN", "program": "dft", "known_error": "On metals with no moment on V to Ni or in an f shell in our tests, it told rightly whether a magnet has a net moment or is an antiferromagnet in 4 of 7, gave moments to 7 of 18 that have no magnetic order, and made weak magnets' moments several times too large. Its competing phases and elements may have used any of our builds. Put on one zero, their energies agreed within 0.13 meV per atom in nine of ten, but about one magnetic run in fifty ended in another state."}, "notes": ["The moments are spins alone, and a site's is that within a sphere whose radius is about 0.4 of its atom's shortest bond.", "r²SCAN can give a metal moments that are too large, or that the real one lacks, and can choose the wrong order."], "caution": "Some of these results are doubtful; see the notes after them.", "structure": {"cell": {"a": 7.293, "c": 4.203}, "sites": [["Y", "4g", 0.1783, 0.6783, 0], ["Zr", "2b", 0, 0, 0.5], ["Si", "4h", 0.3813, 0.8813, 0.5]], "relaxed_in": "r²SCAN", "starting_structure": "a calculated one from the Alexandria database"}, "values": {"magnetic_order": "antiferromagnetic", "kind_of_order_is_decided_in_this_method": true, "net_moment_μB_per_formula_unit": 0.0, "site_moments_μB": {"Zr": [0.84, -0.84]}, "list_of_orders": [{"order": "the ground state's order (spins opposed in all of the Zr–Zr pairs at 4.21 Å, none at 5.15 Å and none at 7.28 Å)", "energy_meV_per_magnetic_atom": -31}, {"order": "parallel spins (0.7 μB on Zr)", "energy_meV_per_magnetic_atom": 0}, {"order": "spins opposed in all of the Zr–Zr pairs at 4.21 Å, half at 5.15 Å and half at 7.28 Å", "energy_meV_per_magnetic_atom": 16.8}, {"order": "spins opposed in none of the Zr–Zr pairs at 4.21 Å, half at 5.15 Å and half at 7.28 Å (0.6 μB on Zr)", "energy_meV_per_magnetic_atom": 29}]}, "ground_state": {"method": "r²SCAN", "program": "dft", "energy_above_hull_meV_per_atom": 83}, "notes_on_the_results": {"notes": ["By their coarse meshes of k-points, the list's energies can be several meV off.", "Spins are opposed in all of the Zr–Zr pairs at 4.20 Å and in none at 5.16 Å. The spins form alternating (001) layers, 4.2 Å apart.", "This is the lowest state found from nine collinear starts. The list's distances and energies, per Zr, are from rougher runs with fewer k-points, on the structure relaxed from parallel spins. With the two compared states relaxed and with the full k-points, this state lies 31 meV per Zr below parallel spins. The list leaves out further states, from +30 up."]}}